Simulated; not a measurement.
{"formula": "Ba2VO(PO4)2", "space_group": "C2/c", "property": "orbital make-up of the electronic states", "method": {"name": "r²SCAN+U (U = 1 eV on V), with Löwdin's projections of the states", "program": "our DFT code", "known_error": "In our tests on eleven compounds of Cr to Ni, VASP's U, which acts on other orbitals than our DFT code's, gave the d states 1 to 9 points more of the valence edge, in one made the lowest empty state another band's, and moved the d states' centre up by up to 0.4 eV and the anion's p down by up to 0.6 in the five where those were compared, while another choice of orbitals often changes a share by 10 to 60% of itself."}, "notes": ["Our DFT code projects the states on free atoms' orbitals, made orthogonal by Löwdin's method, and our own script averages over energy, so counts and shares are approximate.", "A shell's centre is the mean energy of the middle 80% of its filled states, over all its element's atoms, and its marks are the means around their 10% and 90% points. Its count includes its share of the bonds, so a formally empty shell has one too.", "What a shell has below the lowest energy that is counted, as in the 2s bands of N, O and F, is left out, so its count can be short.", "Energies are from the valence-band top, and states are counted down to −12 eV, or −17 for Ba 5p. A shell may have gaps between its marks, so its centre is a mean and needn't be a level. Weight in a distant band can pull a mark far out, and the centre too.", "The U lowers the filled states of the shell that it acts on and raises the empty ones, so these figures depend on its size.", "The shares of the highest filled and the lowest empty state are means over any states that are degenerate with them. Those within 0.3 eV can differ, since a flatter band nearby can outweigh that state.", "The rest of the states lies in shells that aren't named, such as most elements' outer s, or in no orbital, as between the atoms. Most metals' empty p shells aren't projected on, so their neighbours' counts and shares take in part of that weight.", "The empty d shell of Ba is projected on for the shares, and not for the counts.", "The d shell of Ba is wide enough to take in part of the neighbours' states, so its weight in the filled states can be too high.", "These states are calculated without spin–orbit coupling, which would split Ba 5p.", "The remaining notes are on the crystal's structure and ground state.", "A measured crystal that otherwise matches it is reported with a distortion to a lower symmetry, which the calculated one lacks.", "r²SCAN+U can choose the wrong magnetic order, or give one to a crystal that really has none.", "A U can give moments to a compound with one d electron that really has none, as it does the metal SrVO₃, and VO₂, whose ions really pair."], "caution": "The crystal's structure or ground state is in some doubt; see the notes after the results.", "structure": {"cell": {"a": 17.633, "b": 5.482, "c": 9.453, "beta": 110.28}, "sites": [["Ba", "8f", 0.1628, 0.0183, 0.3271], ["V", "4e", 0, 0.5654, 0.25], ["P", "8f", 0.1306, 0.4687, 0.5743], ["O", "4e", 0, 0.8626, 0.25], ["O", "8f", 0.0557, 0.4008, 0.4351], ["O", "8f", 0.1037, 0.4867, 0.7149], ["O", "8f", 0.1693, 0.2901, 0.0581], ["O", "8f", 0.1909, 0.2571, 0.6016]], "relaxed_in": "r²SCAN+U (U = 1 eV on V)", "starting_structure": "a measured one from the Crystallography Open Database"}, "values": {"filled_shells": {"Ba 5p": {"electrons_per_atom": 5.9, "centre_eV": -11.41, "lower_mark_eV": -11.5, "upper_mark_eV": -10.4}, "V 3d": {"electrons_per_atom": 3.0, "centre_eV": -3.4, "lower_mark_eV": -6.9, "upper_mark_eV": -0.1}, "P 3p": {"electrons_per_atom": 1.0, "centre_eV": -5.98, "lower_mark_eV": -7.2, "upper_mark_eV": -3.7}, "O 2p": {"electrons_per_atom": 5.1, "centre_eV": -3.73, "lower_mark_eV": -7.0, "upper_mark_eV": -1.7}}, "shares_within_0.3_eV_of_the_valence_band_top_percent": {"V 3d": 71, "O 2p": 25, "P 3p": 1, "Ba 5d": 1, "the rest": 2}, "shares_within_0.3_eV_of_the_conduction_band_bottom_percent": {"V 3d": 72, "O 2p": 23, "Ba 5d": 2, "P 3p": 1, "the rest": 3}, "shares_of_the_highest_filled_state_percent": {"V 3d": 67, "O 2p": 30, "Ba 5d": 1, "the rest": 2}, "shares_of_the_lowest_empty_state_percent": {"V 3d": 73, "O 2p": 22, "Ba 5d": 2, "the rest": 3}, "other_spins_edge_below_the_valence_band_top_eV": 1.33, "other_spins_edge_above_the_conduction_band_bottom_eV": 0.72, "top_and_bottom_have_opposite_spins": false}, "ground_state": {"method": "r²SCAN+U", "program": "our DFT code", "energy_above_hull_meV_per_atom": 0, "magnetic_order": "ferromagnetic", "kind_of_order_is_decided_in_this_method": false}, "notes_on_the_results": {"notes": ["The highest energy at which Ba 5p holds most of the states is −11.22 eV, and the next band begins 2.20 eV above that.", "The remaining notes are on the crystal's structure and ground state.", "The crystal's relaxation began in space group C2 with 28 atoms in the primitive cell, and ended within 0.03 Å of the higher symmetry of space group C2/c.", "The magnetic order is undecided, since the lowest states are too close to rank with confidence.", "The electrons with a U may settle in several states, and this is the lowest that a search found in this cell."]}, "run_times": {"this_property": ["Our DFT code, r²SCAN+U single point with density of states, 2 runs (28 atoms, 75 k-points, 847-point k-mesh for the density of states, spin-polarised): 2.5 to 10 min each on 16 vCPUs (AMD EPYC).", "Of these, the runs added for the analysis of the shells used 2.8 vCPU-hours.", "Of these, the runs added for the analysis of the band edges used 41 vCPU-minutes."]}}